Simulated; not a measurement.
{"formula": "C2H8Cl2CuN4", "space_group": "C2/c", "property": "electric field gradients and quadrupole couplings", "method": {"name": "r²SCAN+rVV10", "program": "dft", "known_error": "In our tests on 74 crystals, none a known magnet or with a U, 83 quadrupole couplings lay typically 10% from the measured ones, but small ones can be far off, and in four salts with nearly degenerate d orbitals Fe's Mössbauer splittings were mostly 1.6 to 3 times too large."}, "notes": ["The gradients are for atoms at rest. Vzz is the tensor's principal value of largest size. A coupling is the size of eQVzz/h, for the isotope's tabulated quadrupole moment Q (Stone, IAEA, INDC(NDS)-0833, 2021). A site's number counts its element's sites in the structure's order.", "The gradients are those of the magnetic state, whose order, uneven filling of the orbitals or slight distortion can give a site a gradient or an asymmetry that the structure's symmetry forbids. Where it makes a site's atoms differ, the largest is given. An NQR line leaves out the hyperfine field of that order, which would split it.", "Our tests had no ²H, and no ¹⁴N in a molecule. Where water or a CH₃, NH₃ or NH₄ group turns, a measured coupling is an average, and can be far smaller.", "The remaining notes are on the crystal's structure and ground state.", "r²SCAN makes azides too stable beside N₂. So an azide can seem stable though the real one would release energy by giving off N₂.", "r²SCAN binds monovalent Cu in halides too weakly against divalent Cu and the metal, by 0.3 to 0.5 eV for each Cu atom in our tests against measurement. So it makes the real CuCl, CuBr and CuI unstable, and halides with less Cu too stable.", "Without a U, the gap in r²SCAN+rVV10 of a compound with moments on an open d shell can be several times too narrow.", "r²SCAN+rVV10 can choose the wrong magnetic order, or give one to a crystal that really has none."], "caution": "Some of these results are doubtful; see the notes after them.", "values": {"sites": {"Cu": {"Vzz_1e21_V_per_m2": -9.05, "asymmetry": 0.03, "Vzz_axis": "at 86° to its shortest bond (to N)", "isotope": "63Cu", "quadrupole_coupling_size_MHz": 48.1, "highest_NQR_line_MHz": 24.1}, "C1": {"Vzz_1e21_V_per_m2": 3.93, "asymmetry": 0.09}, "C2": {"Vzz_1e21_V_per_m2": 3.95, "asymmetry": 0.05}, "N1": {"Vzz_1e21_V_per_m2": 7.03, "asymmetry": 0.6, "isotope": "14N", "quadrupole_coupling_size_MHz": 3.47, "highest_NQR_line_MHz": 3.12}, "N2": {"Vzz_1e21_V_per_m2": -0.69, "asymmetry": 0.41, "isotope": "14N", "quadrupole_coupling_size_MHz": 0.34, "highest_NQR_line_MHz": 0.29}, "N3": {"Vzz_1e21_V_per_m2": 3.8, "asymmetry": 0.67, "isotope": "14N", "quadrupole_coupling_size_MHz": 1.88, "highest_NQR_line_MHz": 1.73}, "N4": {"Vzz_1e21_V_per_m2": 1.88, "asymmetry": 0.83, "isotope": "14N", "quadrupole_coupling_size_MHz": 0.93, "highest_NQR_line_MHz": 0.892}, "H1": {"Vzz_1e21_V_per_m2": 2.77, "asymmetry": 0.06, "isotope": "2H", "quadrupole_coupling_size_MHz": 0.192, "highest_NQR_line_MHz": 0.147}, "H2": {"Vzz_1e21_V_per_m2": 2.68, "asymmetry": 0.07, "isotope": "2H", "quadrupole_coupling_size_MHz": 0.185, "highest_NQR_line_MHz": 0.142}, "H3": {"Vzz_1e21_V_per_m2": 2.85, "asymmetry": 0.05, "isotope": "2H", "quadrupole_coupling_size_MHz": 0.197, "highest_NQR_line_MHz": 0.15}, "H4": {"Vzz_1e21_V_per_m2": 2.79, "asymmetry": 0.08, "isotope": "2H", "quadrupole_coupling_size_MHz": 0.193, "highest_NQR_line_MHz": 0.148}, "H5": {"Vzz_1e21_V_per_m2": 2.73, "asymmetry": 0.08, "isotope": "2H", "quadrupole_coupling_size_MHz": 0.189, "highest_NQR_line_MHz": 0.145}, "H6": {"Vzz_1e21_V_per_m2": 2.8, "asymmetry": 0.08, "isotope": "2H", "quadrupole_coupling_size_MHz": 0.194, "highest_NQR_line_MHz": 0.149}, "H7": {"Vzz_1e21_V_per_m2": 2.95, "asymmetry": 0.04, "isotope": "2H", "quadrupole_coupling_size_MHz": 0.204, "highest_NQR_line_MHz": 0.155}, "H8": {"Vzz_1e21_V_per_m2": 2.78, "asymmetry": 0.07, "isotope": "2H", "quadrupole_coupling_size_MHz": 0.192, "highest_NQR_line_MHz": 0.147}, "Cl1": {"Vzz_1e21_V_per_m2": 12.5, "asymmetry": 0.31, "isotope": "35Cl", "quadrupole_coupling_size_MHz": 24.8, "highest_NQR_line_MHz": 12.6}, "Cl2": {"Vzz_1e21_V_per_m2": 10.6, "asymmetry": 0.8, "isotope": "35Cl", "quadrupole_coupling_size_MHz": 21.0, "highest_NQR_line_MHz": 11.5}}}, "structure": {"cell": {"a": 14.855, "b": 10.998, "c": 10.571, "beta": 120.42}, "sites": [["Cu", "8f", 0.0349, 0.1067, 0.4346], ["C", "8f", 0.1516, 0.4791, 0.8155], ["C", "8f", 0.235, 0.3637, 0.2401], ["N", "8f", 0.0425, 0.0746, 0.9604], ["N", "8f", 0.0827, 0.148, 0.9189], ["N", "8f", 0.1212, 0.2165, 0.8801], ["N", "8f", 0.1752, 0.3902, 0.3142], ["H", "8f", 0.1051, 0.469, 0.8678], ["H", "8f", 0.1088, 0.4455, 0.7033], ["H", "8f", 0.1063, 0.3419, 0.2621], ["H", "8f", 0.1871, 0.3881, 0.1249], ["H", "8f", 0.1938, 0.0822, 0.7096], ["H", "8f", 0.2248, 0.4299, 0.8777], ["H", "8f", 0.2159, 0.3598, 0.4208], ["H", "8f", 0.2538, 0.2674, 0.2516], ["Cl", "8f", 0.0385, 0.31, 0.4629], ["Cl", "8f", 0.1441, 0.1049, 0.3439]], "relaxed_in": "r²SCAN+rVV10", "starting_structure": "a measured one from the Crystallography Open Database"}, "ground_state": {"method": "r²SCAN+rVV10", "program": "dft", "energy_above_hull_meV_per_atom": 278, "magnetic_order": "antiferromagnetic"}, "notes_on_the_results": {"notes": ["By Löwdin's projections, Cu's d orbitals hold 9.40 electrons, and dxy + dx²−y² − (dxz + dyz)/2 − dz² is −0.51, with z along the axis of Vzz. These counts move charge from anions to cations, so they compare only between sites with like neighbours, and to about 0.03 electron. A positive imbalance makes Vzz more positive, but uneven p orbitals, which aren't counted, often outweigh it.", "Where the asymmetry is near 1, Vzz's sign and axis say little.", "The remaining notes are on the crystal's structure and ground state.", "Its volume ends 6% smaller than in the measured structure from which it began. The calculation leaves out thermal and zero-point expansion."]}, "run_times": {"this_property": ["r²SCAN+rVV10 single point with electric field gradients (68 atoms, 60 k-points, spin-polarised): 2.2 min on 16 vCPUs (AMD EPYC).", "r²SCAN+rVV10 single point (68 atoms, 60 k-points, spin-polarised): 2.9 min on 16 vCPUs (AMD EPYC).", "Together these used 82 vCPU-minutes."]}}